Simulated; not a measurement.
{"formula": "BaCm(PO4)2", "space_group": "C2/c", "property": "magnetic ground state among collinear orders", "method": {"name": "r²SCAN", "program": "dft", "known_error": "On compounds of Ce, Yb and the actinides in our tests, it told rightly whether a magnet has a net moment or is an antiferromagnet in 29 of 41, and gave moments to 30 of 43 that have no magnetic order."}, "notes": ["The moments are spins alone, and a site's is that within a sphere whose radius is about 0.4 of its atom's shortest bond.", "A label such as O1 counts that element's sites, in the structure's order.", "The values with spin–orbit coupling rest on a further run, with no atom moved and the spins started along c. All the others leave it out.", "The polarisation is averaged over about 0.1 eV.", "Nearly all the compounds of Cm from which the hull is built are copies of like elements' compounds, so a missing competing phase is likelier than usual.", "A partly filled 5f shell has several states in r²SCAN, and a calculation can end in one that is up to 0.1 eV per atom above the lowest, with another gap and another ranking of the magnetic orders.", "The moments on curium are the spins alone, without the orbital moment, which opposes the spin and is usually as large or larger. The real moments on curium, and their order, may be quite different, or they may vanish.", "r²SCAN can choose the wrong magnetic order in a metal."], "caution": "Some of these results are doubtful; see the notes after them.", "structure": {"cell": {"a": 12.684, "b": 5.38, "c": 9.513, "beta": 102.41}, "sites": [["Ba", "4c", 0.25, 0.25, 0], ["Cm", "4e", 0, 0.1811, 0.25], ["P", "8f", 0.0898, 0.2655, 0.6098], ["O", "8f", 0.0292, 0.1906, 0.9096], ["O", "8f", 0.1127, 0.4798, 0.1822], ["O", "8f", 0.1248, 0.2785, 0.4645], ["O", "8f", 0.1521, 0.0549, 0.7037]], "relaxed_in": "r²SCAN", "starting_structure": "a guess, made by putting other elements into another crystal's structure, with its cell estimated from like compounds, by learned potentials and a fit to DFT's volumes"}, "values": {"magnetic_order": "ferromagnetic", "kind_of_order_is_decided_in_this_method": true, "net_moment_μB_per_formula_unit": 6.0, "magnetisation_T": 0.44, "site_moments_μB": {"Cm": 6.08, "O1": -0.05, "O2": -0.04, "O3": -0.05, "O4": -0.08}, "spin_polarisation_at_fermi_level_percent": 100, "whole_band_gap_of_the_insulating_spin_eV": 3.98, "with_spin_orbit": {"sizes_of_spin_moments_μB": {"Cm": 5.81}, "net_spin_moment_μB_per_formula_unit": 5.83}, "without_it_on_the_same_k_points": {"sizes_of_spin_moments_μB": {"Cm": 6.08}, "net_spin_moment_μB_per_formula_unit": 6.0}, "list_of_orders": [{"order": "parallel spins", "energy_meV_per_magnetic_atom": 0}, {"order": "spins opposed in none of the Cm–Cm pairs at 5.14 Å and all at 6.89 Å", "energy_meV_per_magnetic_atom": 10.3}, {"order": "spins opposed in 1/4 of the Cm–Cm pairs at 5.14 Å and 1/4 at 6.89 Å", "energy_meV_per_magnetic_atom": 25}, {"order": "spins opposed in half of the Cm–Cm pairs at 5.14 Å and none at 6.89 Å", "energy_meV_per_magnetic_atom": 31}, {"order": "spins opposed in all of the Cm–Cm pairs at 5.14 Å and half at 6.89 Å", "energy_meV_per_magnetic_atom": 41}]}, "ground_state": {"method": "r²SCAN", "program": "dft", "energy_above_hull_meV_per_atom": 75}, "notes_on_the_results": {"notes": ["By their coarse meshes of k-points, the list's energies can be several meV off.", "This is the lowest state found from 11 collinear starts. The list's distances and energies, per Cm, are from rougher runs with fewer k-points, on the structure relaxed from parallel spins. With the full k-points, and relaxed only where that promised a gain, the best other state lies 10.3 meV per Cm higher. The list leaves out further states, from +41 up.", "The ground state's Fermi level lies about 0.2 eV below a gap of about 3.5 eV, with 2 holes between them for every 24 atoms. It is a half-metal, with its gap in the minority spin. r²SCAN puts the filled 5f levels of curium too high and the empty ones too low, which can close a gap, and then makes its magnetic order and spin polarisation unreliable. Such salts are usually insulators, so the real crystal may well have a gap."]}}